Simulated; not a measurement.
{"formula": "La2CoIrN", "space_group": "P4/mmm", "property": "plasma frequency and Fermi velocity", "method": {"name": "r²SCAN", "program": "The DFT code and BoltzTraP2 26.3.1", "known_error": "In our tests on 28 metals, its plasma frequencies missed the measured ones by 13% in the median and were mostly too high, most of all in the magnets Fe and FeSn, at 1.7 and 2.6 times the measured."}, "notes": ["BoltzTraP2 interpolated the bands from 270 irreducible k-points. The sums over the Fermi surface are at 300 K, without spin–orbit coupling. The plasma frequency is Drude's, unscreened. All electrons are taken to have one mean free path λ, which isn't calculated. Correlations that make electrons heavier are left out.", "These are the figures of the magnetic order that is given, and can change much with that order.", "The remaining notes are on the crystal's structure and ground state.", "r²SCAN can give a metal moments that are too large, or that the real one lacks, and can choose the wrong order.", "r²SCAN puts the magnetic metals Cr, Fe and Co too low in energy beside many of their compounds, so this crystal's energy above the hull may be too high."], "values": {"plasma_frequency_eV": 3.03, "rms_fermi_velocity_1e5_m_per_s": 4.37, "resistivity_times_mean_free_path_1e-16_ohm_m2": 25.2, "lowest_plasma_frequency_eV": 2.03, "highest_plasma_frequency_eV": 4.39, "resistivity_times_mean_free_path_along_best_axis_1e-16_ohm_m2": 13.2, "resistivity_times_mean_free_path_along_worst_axis_1e-16_ohm_m2": 46.3}, "structure": {"cell": {"a": 5.149, "c": 3.658}, "sites": [["La", "2e", 0, 0.5, 0.5], ["Co", "1a", 0, 0, 0], ["Ir", "1c", 0.5, 0.5, 0], ["N", "1b", 0, 0, 0.5]], "relaxed_in": "r²SCAN", "starting_structure": "a calculated one from the Alexandria database"}, "ground_state": {"method": "r²SCAN", "program": "dft", "energy_above_hull_meV_per_atom": 177, "magnetic_order": "antiferromagnetic"}, "notes_on_the_results": {"notes": ["The plasma frequency is 2.03 eV in the ab plane and 4.39 along c, with a root mean square of 3.03. On their own k-mesh, these sums have 0.36 states per eV and atom at the Fermi level.", "The resistivity times λ is 46.3 × 10⁻¹⁶ Ω m² in the ab plane and 13.2 along c, with a harmonic mean of 25.2."]}, "run_times": {"this_property": ["r²SCAN single point with band energies, 5 runs (10 atoms, 448 k-points, spin-polarised): from 20 s (bands at 320 k-points) to 34 s (bands at 270 k-points) on 16 vCPUs, summing to 2.3 min.", "BoltzTraP2, band interpolation and Boltzmann transport, 3 runs (10 atoms, 14 bands): from 4 s (54 irreducible k-points) to 5 s (120 irreducible k-points) on 4 vCPUs (Intel Xeon), summing to 13 s.", "Together these used 38 vCPU-minutes."]}}